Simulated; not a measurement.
{"what": "the Si 2p and O 1s XPS lines at a defect", "defect": "a vacancy of N", "place": "3.0 Å into the amorphous Si₄O₅N₂ from interface 2, Si(001) under Si₄O₅N₂", "stack": "Si₄O₅N₂ on Si(001)", "series": ["XPS lines: the N vacancy in a stack of Si₄O₅N₂ on Si(001), by its depth at interface 2, Si(001) under Si₄O₅N₂"], "model": "The clean cell has 236 atoms and is 11.5 × 11.5 Å in the plane. It repeats 18 Å of Si and 11 Å of amorphous Si₄O₅N₂, with no vacuum. In the plane the Si has r²SCAN's lattice constant (a = 5.444 Å). The film is one small, fully bonded network of about 2.4 g/cm³, which stands in for the glass. The channel's atoms with one, two and three bonds to O or N number 4, 4 and 1 at interface 1, and 4, 5 and 3 at interface 2. The cell is one of 48 networks that were annealed by switching bonds under a model of springs, with six H atoms on chosen sorts of site. The learned potential PET-MAD relaxed the lowest, and r²SCAN chose among eight for a low energy, a clean gap, a small field in the channel and a usual density. The cell was aged until 47 anneals and pushes with PET-MAD proposed nothing that r²SCAN put 0.01 eV lower. r²SCAN then relaxed its atoms and its period. A real interface has many local structures, and this is only one.", "method": "XPS binding energies by ΔSCF in VASP 6.6.1, with plane waves to 420 eV and PAW potentials, in the screened hybrid HSE06, the meta-GGA r²SCAN and the GGA PBEsol, each self-consistent. A binding energy is the total energy with one core electron taken from one atom, less the ground state's, with the atoms held. The valence electrons relax about the hole. The hole is spherical and has no spin, and the other core electrons are frozen, so there are no multiplets, spin–orbit splittings, satellites or widths. The structures were relaxed beforehand in our DFT code's HSE06. The runs have the one k-point (¼, ¼, ¼). The electron leaves the cell, and the hole's periodic images are removed by this study's own solution of Komsa and Pasquarello's model, with the layers' calculated optical permittivities. That leaves a lone hole at its nearest interface, with the thick layer on each side going on for ever, and with any layer of under 8.5 Å between them as it is. No layer has free carriers. The defect has the lowest form that a search found near its site, from starts that were built by rule or proposed by learned potentials. It's named as it was built, and its bonds show what it became. Only a few of the added and near atoms have a hole. Most near ones were picked for a bond to an added atom or for the largest change of their potential in our DFT code, so they aren't typical. Each charge has the spin that a search for lower electronic states found in our DFT code, and keeps it with the hole. Of the charges that stayed at the defect, those given are up to three that HSE06 has lowest as the Fermi level crosses the gap of Si, with the one at its top, and the neutral one of a bare O vacancy. None under −4 was tried, and those over +4 only for some impurities and added protons. The defect's own images are removed by that model too, with static permittivities, and its cell is lined up with the clean stack at the far atoms. The PAW files are H, N, O and Si_GW. VASP's warning from BRMIX comes once, as a charged cell's run starts from neutral atoms' densities, and is harmless there. Where mixing didn't settle, a run went on by direct minimisation, and any error from FEXCP is that first try's.", "known_errors": "Against measurements, this study's HSE06 values (r²SCAN's at metals) were off on average by 0.32 eV (28.4%) in 55 shifts of atoms at interfaces or defects (with the right sign in 50 of the 51 of 0.3 eV or more), 0.33 eV (12.1%) in 16 shifts between layers (with the right sign in 16 of the 16 of 0.3 eV or more) and 0.42 eV (42% of a typical shift of 1 eV) in 38 lines counted from another element's or from a metal's Fermi level. Our marks are 25% with nine right signs in ten for each of the first two groups, and 0.5 eV for the third. By those, the first misses. Without GeO₂'s values, whose miss led us to change Ge's PAW file, the first group was 0.29 eV (26.6%) off, and the first misses. 49 more measured values have no calculated one. A measured peak's assignment to a bonding is itself often inferred, and some were measured on another shell, as Ga's and Ge's 3d. Of the shifts in the first two groups, Si's 36 were 0.20 eV (10.8%) off; O's 12 were 0.50 eV (32.1%) off. As a test of the frozen core, HSE06's shifts between gas molecules were set against all-electron ΔSCF in PySCF: Si 2p was, on average over 5 shifts, 0.26 eV (12%) too large; O 1s was, on average over 15 shifts, 0.02 eV (1%) off. In r²SCAN, a cell of twice the area moved six shifts in three clean stacks by up to 0.04 eV (4% of a shift of 1 eV), and a 4 × 4 mesh of k-points by up to 0.01. A shift between two layers includes this model's interface dipole. Its error can only be judged from the band offsets, which have the functional's own error too. Over this study's defects the size checks average 0.02, 0.03 and 0.07 eV at charges 0, ±1 and ±2 (about 9, 3 and 6% of the initial-state changes), though far-reaching forms have none. At ±3 and ±4, where few have one, the correction for the defect's images averages 0.4 eV (25%). No higher charge has one, so those are the least sure. ", "notes": ["With the defect in charge +1, a neighbouring O has moved into the vacant site; O234 lies 2.6 Å from its own site in the clean stack; O234 has moved onto the site of N141.", "With the defect in charge 0, a neighbouring O has moved into the vacant site; O234 lies 2.8 Å from its own site in the clean stack; Si184 lies 1.3 Å from its own site in the clean stack; O234 has moved onto the site of N141.", "With the defect in charge −1, a neighbouring O has moved into the vacant site; O234 lies 2.7 Å from its own site in the clean stack; Si184 lies 1.3 Å from its own site in the clean stack; O234 has moved onto the site of N141.", "An unpaired electron splits the lines of the atoms that it lies on, and the values are of the mean."], "conventions": "A shift is positive where the binding energy is higher, and counts from a layer's mean line in the clean stack: Si 2p from that of the Si and O 1s from that of the amorphous Si₄O₅N₂. A mean line is that of the layer's regular inner atoms, with their mean initial state and the mean screening of up to three of them. A shift's initial-state part is that of the core's Kohn–Sham level in the ground state, and its final-state part is the rest, which comes from how the hole is screened. Each binding energy is calculated as a difference from the same line in a gas, and put on an absolute scale by the measured Si 2p at 107.3 eV in SiH₄ (as given in Ozaki, arXiv:1607.05544, 2016) and O 1s at 539.9 eV in H₂O (as given in Huang, J. Chem. Theory Comput., 20, 7990, 2024). A shift uses no measured value. The valence edge of Si is its bulk's, at the layer's middle in the clean stack, in each functional's own bands, and a crystal's includes spin–orbit coupling. Its distance from this cell's last filled level is our DFT code's, with r²SCAN's for PBEsol. A measurement from the Fermi level is higher by that level's height over the edge. An IAO charge is an atom's charge in our DFT code's intrinsic atomic orbitals, in HSE06, without the hole. Atoms keep their numbers in the clean stack. A depth counts from the plane that divides two layers, which an interface's own atoms can lie on either side of. Both interfaces are Si(001) under Si₄O₅N₂. Added atoms follow the last. A change is an atom's binding energy with the defect, less its own in the clean stack. Places in Å count from the defect's centre, with z across the layers. In the model of the images the defect is three Gaussian charges of either sign, at that centre and 4 Å above and below it, which add up to its own and are fitted to the far atoms' levels. A size check is what a cell of twice the area, relaxed again, would add to a line's initial-state part, going by the potential at that atom in our DFT code's HSE06. The values don't include it.", "mean_lines_of_the_clean_stack": [{"line": "Si 2p", "layer": "Si", "inner_atoms": 81, "of_which_a_hole_counts_in_the_mean": 1, "shift_eV": "the zero", "Si 2p binding energy from the valence edge of Si, eV": {"HSE06": 99.16, "r²SCAN": 99.3, "PBEsol": 99.62}, "standard_deviation_of_their_initial_state_shifts_in_PBEsol_eV": 0.12, "slope_of_the_layer's_initial_state_shifts_along_z_in_PBEsol_eV_per_nm": 0.03, "part of the line that is screening by the other layers, in the continuum model, eV": 0.02}, {"line": "Si 2p", "layer": "amorphous Si₄O₅N₂", "inner_atoms": 14, "of_which_a_hole_counts_in_the_mean": 3, "shift_eV": {"HSE06": 3.64, "r²SCAN": 3.76, "PBEsol": 3.39}, "Si 2p binding energy from the valence edge of Si, eV": {"HSE06": 102.8, "r²SCAN": 103.06, "PBEsol": 103.01}, "standard_deviation_of_their_initial_state_shifts_in_PBEsol_eV": 0.24, "slope_of_the_layer's_initial_state_shifts_along_z_in_PBEsol_eV_per_nm": -0.26, "part of the line that is screening by the other layers, in the continuum model, eV": -0.2}, {"line": "O 1s", "layer": "amorphous Si₄O₅N₂", "inner_atoms": 17, "of_which_a_hole_counts_in_the_mean": 3, "shift_eV": "the zero", "O 1s binding energy from the valence edge of Si, eV": {"HSE06": 532.01, "r²SCAN": 532.35, "PBEsol": 532.5}, "standard_deviation_of_their_initial_state_shifts_in_PBEsol_eV": 0.14, "slope_of_the_layer's_initial_state_shifts_along_z_in_PBEsol_eV_per_nm": -0.26, "part of the line that is screening by the other layers, in the continuum model, eV": -0.19}], "the_same_atoms_in_the_clean_stack": [{"atom": "Si170", "place": "4.2 Å into the amorphous Si₄O₅N₂ from interface 2", "bonds_angstrom": {"O190": 1.618, "O194": 1.626, "O217": 1.636, "N141": 1.72}, "iao_charge": 1.75, "Si 2p shift, eV": {"HSE06": 3.39, "r²SCAN": 3.51, "PBEsol": 3.14}, "parts_of_PBEsol's_shift_eV": {"initial_state": 1.18, "final_state": 1.96}}, {"atom": "O234", "place": "1.3 Å into the amorphous Si₄O₅N₂ from interface 2", "bonds_angstrom": {"Si158": 1.629, "Si162": 1.64}, "bond_angles_degrees": [121], "iao_charge": -0.92, "O 1s shift, eV": {"HSE06": -0.87, "r²SCAN": -0.87, "PBEsol": -0.87}, "parts_of_PBEsol's_shift_eV": {"initial_state": -0.37, "final_state": -0.5}}, {"atom": "Si184", "place": "1.7 Å into the amorphous Si₄O₅N₂ from interface 2", "bonds_angstrom": {"O232": 1.603, "O195": 1.605, "N141": 1.706, "N137": 1.726}, "iao_charge": 1.65, "Si 2p shift, eV": {"HSE06": 2.72, "r²SCAN": 2.84, "PBEsol": 2.5}, "parts_of_PBEsol's_shift_eV": {"initial_state": 0.88, "final_state": 1.62}}], "with_the_defect": [{"charge": "+1", "net_spin_moment_mu_B": 0, "Fermi levels at which our DFT code's HSE06 has it lowest of the charges that stayed at the defect, in eV over the valence edge of Si where that layer comes nearest, in a gap of 1.13 eV": [0.0, 0.57], "place": "3.0 Å into the amorphous Si₄O₅N₂ from interface 2", "new_bonds_angstrom": {"Si158–Si162": 2.38, "Si170–O234": 1.77, "Si184–O234": 1.74}, "broken_bonds_angstrom": {"Si162–O234": 3.31}, "atoms_with_a_hole": [{"atom": "Si170", "which": "1.8 Å from the defect's centre", "place": "4.2 Å into the amorphous Si₄O₅N₂ from interface 2", "bonds_angstrom": {"O190": 1.589, "O194": 1.601, "O217": 1.603, "O234": 1.77}, "iao_charge": 1.82, "Si 2p shift, eV": {"HSE06": 5.08, "r²SCAN": 5.17, "PBEsol": 4.7}, "parts_of_PBEsol's_shift_eV": {"initial_state": 2.67, "final_state": 2.03}, "change_eV": {"HSE06": 1.69, "r²SCAN": 1.66, "PBEsol": 1.55}, "parts_of_PBEsol's_change_eV": {"initial_state": 1.5, "final_state": 0.05}, "size_check_eV": -0.03}, {"atom": "O234", "which": "0.1 Å from the defect's centre", "place": "3.0 Å into the amorphous Si₄O₅N₂ from interface 2", "bonds_angstrom": {"Si184": 1.744, "Si170": 1.77, "Si158": 1.796}, "bond_angles_degrees": [113, 121, 122], "iao_charge": -0.83, "O 1s shift, eV": {"HSE06": 2.22, "r²SCAN": 2.18, "PBEsol": 2.05}, "parts_of_PBEsol's_shift_eV": {"initial_state": 2.58, "final_state": -0.53}, "change_eV": {"HSE06": 3.09, "r²SCAN": 3.05, "PBEsol": 2.91}, "parts_of_PBEsol's_change_eV": {"initial_state": 2.95, "final_state": -0.04}, "size_check_eV": -0.02}, {"atom": "Si184", "which": "1.8 Å from the defect's centre", "place": "1.6 Å into the amorphous Si₄O₅N₂ from interface 2", "bonds_angstrom": {"O232": 1.577, "O195": 1.582, "N137": 1.693, "O234": 1.744}, "iao_charge": 1.71, "Si 2p shift, eV": {"HSE06": 4.28, "r²SCAN": 4.36, "PBEsol": 3.93}, "parts_of_PBEsol's_shift_eV": {"initial_state": 2.28, "final_state": 1.65}, "change_eV": {"HSE06": 1.56, "r²SCAN": 1.53, "PBEsol": 1.42}, "parts_of_PBEsol's_change_eV": {"initial_state": 1.4, "final_state": 0.02}, "size_check_eV": -0.01}], "near_atoms_angstrom": {"O234": [0.02, -0.08, 0.07], "Si170": [-0.65, -1.16, -1.16], "Si184": [-0.95, 0.44, 1.43], "Si158": [1.79, 0.06, 0.36], "O194": [-2.07, -0.5, -1.47], "O195": [-2.36, 0.74, 0.79], "N127": [1.89, 1.79, 0.31], "O232": [-0.99, -0.83, 2.36], "O190": [0.28, -1.13, -2.44], "O217": [-0.71, -2.59, -0.43], "N124": [2.43, -0.9, -0.92], "N137": [-0.24, 1.83, 2.09], "Si177": [0.56, 2.78, 0.86], "O198": [-0.46, 3.08, -0.39], "O221": [0.96, -2.58, 1.6], "Si166": [-3.17, -0.14, -0.29], "Si161": [1.89, -0.79, -2.53]}, "PBEsol's initial-state changes of the near atoms' lines, with no hole, eV": {"O234 1s": 2.95, "Si170 2p": 1.5, "Si184 2p": 1.4, "Si158 2p": 1.08, "O194 1s": 1.03, "O195 1s": 1.0, "N127 1s": 0.96, "O232 1s": 0.85, "O190 1s": 0.97, "O217 1s": 0.98, "N124 1s": 0.72, "N137 1s": 0.83, "Si177 2p": 0.67, "O198 1s": 0.64, "O221 1s": 0.58, "Si166 2p": 0.8, "Si161 2p": 0.66}}, {"charge": "0", "net_spin_moment_mu_B": 1, "hirshfeld_spins_in_dft's_HSE06": {"Si5": 0.51}, "Fermi levels at which our DFT code's HSE06 has it lowest of the charges that stayed at the defect, in eV over the valence edge of Si where that layer comes nearest, in a gap of 1.13 eV": [0.57, 0.6], "place": "3.0 Å into the amorphous Si₄O₅N₂ from interface 2", "new_bonds_angstrom": {"Si158–Si162": 2.37, "Si170–O234": 1.63, "Si184–O230": 1.63}, "broken_bonds_angstrom": {"Si5–O230": 3.32, "Si162–O234": 3.29}, "atoms_with_a_hole": [{"atom": "Si170", "which": "1.8 Å from the defect's centre", "place": "4.2 Å into the amorphous Si₄O₅N₂ from interface 2", "bonds_angstrom": {"O190": 1.619, "O194": 1.623, "O234": 1.627, "O217": 1.628}, "iao_charge": 1.81, "Si 2p shift, eV": {"HSE06": 3.54, "r²SCAN": 3.67, "PBEsol": 3.29}, "parts_of_PBEsol's_shift_eV": {"initial_state": 1.22, "final_state": 2.07}, "change_eV": {"HSE06": 0.15, "r²SCAN": 0.17, "PBEsol": 0.15}, "parts_of_PBEsol's_change_eV": {"initial_state": 0.04, "final_state": 0.11}, "size_check_eV": 0.0}, {"atom": "O234", "which": "0.2 Å from the defect's centre", "place": "3.2 Å into the amorphous Si₄O₅N₂ from interface 2", "bonds_angstrom": {"Si170": 1.627, "Si158": 1.637}, "bond_angles_degrees": [130], "iao_charge": -0.92, "O 1s shift, eV": {"HSE06": -0.63, "r²SCAN": -0.63, "PBEsol": -0.62}, "parts_of_PBEsol's_shift_eV": {"initial_state": -0.31, "final_state": -0.31}, "change_eV": {"HSE06": 0.24, "r²SCAN": 0.25, "PBEsol": 0.25}, "parts_of_PBEsol's_change_eV": {"initial_state": 0.05, "final_state": 0.2}, "size_check_eV": 0.01}, {"atom": "Si184", "which": "3.0 Å from the defect's centre", "place": "0.9 Å into the amorphous Si₄O₅N₂ from interface 2", "bonds_angstrom": {"O195": 1.586, "O232": 1.625, "O230": 1.626, "N137": 1.719}, "iao_charge": 1.73, "Si 2p shift, eV": {"HSE06": 3.13, "r²SCAN": 3.24, "PBEsol": 2.85}, "parts_of_PBEsol's_shift_eV": {"initial_state": 1.28, "final_state": 1.57}, "change_eV": {"HSE06": 0.41, "r²SCAN": 0.41, "PBEsol": 0.35}, "parts_of_PBEsol's_change_eV": {"initial_state": 0.4, "final_state": -0.05}, "size_check_eV": 0.01}], "near_atoms_angstrom": {"O234": [0.05, -0.13, -0.13], "Si158": [1.62, 0.04, 0.29], "Si170": [-0.65, -1.16, -1.19], "N127": [1.8, 1.78, 0.33], "O195": [-2.31, 0.93, 0.62], "O194": [-2.12, -0.55, -1.52], "N124": [2.45, -0.9, -0.94], "O217": [-0.75, -2.63, -0.5], "O190": [0.27, -1.24, -2.52], "Si177": [0.46, 2.78, 0.84], "O232": [-1.35, -0.4, 2.6], "Si184": [-1.79, 1.09, 2.11], "N137": [-0.4, 2.1, 2.19], "O221": [0.88, -2.54, 1.59], "Si166": [-3.12, -0.09, -0.31], "O198": [-0.54, 3.11, -0.4], "Si161": [1.85, -0.82, -2.53]}, "PBEsol's initial-state changes of the near atoms' lines, with no hole, eV": {"O234 1s": 0.05, "Si158 2p": -0.14, "Si170 2p": 0.04, "N127 1s": 0.2, "O195 1s": 0.06, "O194 1s": 0.05, "N124 1s": -0.2, "O217 1s": -0.02, "O190 1s": -0.07, "Si177 2p": 0.04, "O232 1s": 0.1, "Si184 2p": 0.4, "N137 1s": 0.12, "O221 1s": -0.01, "Si166 2p": 0.17, "O198 1s": 0.05, "Si161 2p": -0.11}}, {"charge": "−1", "net_spin_moment_mu_B": 0, "Fermi levels at which our DFT code's HSE06 has it lowest of the charges that stayed at the defect, in eV over the valence edge of Si where that layer comes nearest, in a gap of 1.13 eV": [0.61, 1.13], "place": "3.0 Å into the amorphous Si₄O₅N₂ from interface 2", "new_bonds_angstrom": {"Si158–Si162": 2.37, "Si170–O234": 1.62, "Si184–O230": 1.63}, "broken_bonds_angstrom": {"Si5–O230": 3.6, "Si162–O234": 3.29}, "atoms_with_a_hole": [{"atom": "Si170", "which": "1.8 Å from the defect's centre", "place": "4.2 Å into the amorphous Si₄O₅N₂ from interface 2", "bonds_angstrom": {"O194": 1.622, "O234": 1.623, "O190": 1.623, "O217": 1.627}, "iao_charge": 1.81, "Si 2p shift, eV": {"HSE06": 3.22, "r²SCAN": 3.35, "PBEsol": 2.99}, "parts_of_PBEsol's_shift_eV": {"initial_state": 0.91, "final_state": 2.08}, "change_eV": {"HSE06": -0.17, "r²SCAN": -0.16, "PBEsol": -0.16}, "parts_of_PBEsol's_change_eV": {"initial_state": -0.27, "final_state": 0.11}, "size_check_eV": 0.03}, {"atom": "O234", "which": "0.2 Å from the defect's centre", "place": "3.2 Å into the amorphous Si₄O₅N₂ from interface 2", "bonds_angstrom": {"Si170": 1.623, "Si158": 1.638}, "bond_angles_degrees": [131], "iao_charge": -0.92, "O 1s shift, eV": {"HSE06": -0.98, "r²SCAN": -0.97, "PBEsol": -0.93}, "parts_of_PBEsol's_shift_eV": {"initial_state": -0.65, "final_state": -0.28}, "change_eV": {"HSE06": -0.11, "r²SCAN": -0.09, "PBEsol": -0.07}, "parts_of_PBEsol's_change_eV": {"initial_state": -0.28, "final_state": 0.21}, "size_check_eV": 0.03}, {"atom": "Si184", "which": "3.0 Å from the defect's centre", "place": "0.9 Å into the amorphous Si₄O₅N₂ from interface 2", "bonds_angstrom": {"O195": 1.6, "O230": 1.63, "O232": 1.633, "N137": 1.7}, "iao_charge": 1.72, "Si 2p shift, eV": {"HSE06": 2.56, "r²SCAN": 2.69, "PBEsol": 2.37}, "parts_of_PBEsol's_shift_eV": {"initial_state": 0.8, "final_state": 1.57}, "change_eV": {"HSE06": -0.16, "r²SCAN": -0.14, "PBEsol": -0.13}, "parts_of_PBEsol's_change_eV": {"initial_state": -0.08, "final_state": -0.05}, "size_check_eV": 0.01}], "near_atoms_angstrom": {"O234": [0.06, -0.13, -0.13], "Si158": [1.63, 0.04, 0.3], "Si170": [-0.64, -1.16, -1.17], "N127": [1.83, 1.78, 0.31], "O195": [-2.3, 0.93, 0.66], "O194": [-2.11, -0.55, -1.49], "N124": [2.46, -0.9, -0.93], "O217": [-0.75, -2.63, -0.49], "O190": [0.27, -1.25, -2.51], "Si177": [0.47, 2.78, 0.82], "O232": [-1.35, -0.4, 2.62], "Si184": [-1.75, 1.11, 2.15], "N137": [-0.37, 2.1, 2.17], "Si166": [-3.11, -0.08, -0.28], "O221": [0.88, -2.53, 1.6], "O198": [-0.52, 3.11, -0.44], "Si161": [1.85, -0.83, -2.52]}, "PBEsol's initial-state changes of the near atoms' lines, with no hole, eV": {"O234 1s": -0.28, "Si158 2p": -0.46, "Si170 2p": -0.27, "N127 1s": -0.18, "O195 1s": -0.38, "O194 1s": -0.29, "N124 1s": -0.5, "O217 1s": -0.32, "O190 1s": -0.36, "Si177 2p": -0.47, "O232 1s": -0.35, "Si184 2p": -0.08, "N137 1s": -0.66, "Si166 2p": -0.15, "O221 1s": -0.28, "O198 1s": -0.34, "Si161 2p": -0.36}}], "agreement_of_the_functionals_on_the_changes": {"margin": 0.1, "all methods": {"on_each_atom's_sign": {"agree": 8, "disagree": 0, "too_close_to_tell": 1}, "on_each_pair's_order": {"agree": 31, "disagree": 0, "too_close_to_tell": 5}}, "r²SCAN against HSE06": {"on_each_atom's_sign": {"agree": 8, "disagree": 0, "too_close_to_tell": 1}, "on_each_pair's_order": {"agree": 32, "disagree": 0, "too_close_to_tell": 4}, "mean_difference": -0.00222, "mean_absolute_difference_as_percent_of_the_mean_size": 2.4, "mean_absolute_difference_in_changes_between_atoms_as_percent_of_their_mean_size": 2.3}, "PBEsol against HSE06": {"on_each_atom's_sign": {"agree": 8, "disagree": 0, "too_close_to_tell": 1}, "on_each_pair's_order": {"agree": 31, "disagree": 0, "too_close_to_tell": 5}, "mean_difference": -0.0478, "mean_absolute_difference_as_percent_of_the_mean_size": 8.0, "mean_absolute_difference_in_changes_between_atoms_as_percent_of_their_mean_size": 7.9}}, "median minutes for one hole on 32 CPUs, with each functional starting from the last one's orbitals": {"PBEsol": 3.4, "r²SCAN": 3.9, "HSE06": 15.9}, "run_times": ["single points of the ground state in VASP, in PBEsol, then r²SCAN, then HSE06, 4 runs (235 to 236 atoms): 1,197 to 3,208 s each on 32 vCPUs (AMD EPYC).", "single points with a core hole in VASP, in PBEsol, then r²SCAN, then HSE06, 19 runs (235 to 236 atoms): 852 to 2,781 s each on 32 vCPUs (AMD EPYC, Intel Xeon)."]}